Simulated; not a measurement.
{"film": "amorphous In–Ga oxide (In:Ga = 1:1)", "defect": "one added F", "series": "Added F atoms in amorphous In–Ga oxide (In:Ga = 1:1), from site to site", "method": "Plane-wave PAW DFT in our DFT code, at the one k-point (¼, ¼, ¼) and at the film's own fixed lattice. r²SCAN found the structures, with the middle of a smooth cutoff at 330 eV in the searches and then at 540 eV. HSE06, DD-PBE0 and HISS are single points at those structures, at 510 eV. DD-PBE0 has 1/ε∞ = 0.275 of exact exchange, by the film's calculated ε∞, and HISS is a double range-separated hybrid. An even number of electrons was relaxed without spin, and then tested for a lower magnetic state in r²SCAN, but not in the hybrids. \"HSE06, relaxed\" is no single point, but has each structure converged again in HSE06. At each charge DFT relaxed starting structures about the site. Where a first round of those gave a form of the wanted sort, with an even number of electrons, a learned potential proposed more. The lowest form of that sort was taken, which needn't be the lowest in the cell. Where hops were searched, it then settled, step by step, into any lower minimum that it reaches with its charge kept, either over less than 0.2 eV or, if that minimum is no hop away, by a way no higher than its lowest hop. The film wasn't annealed about it. Only the ion F⁻ was searched, between the film's atoms or in the place of an O that it pushes out. The first starts lay within about 3.5 Å of the chosen O, and were followed wherever they relaxed to. A formation energy has the Fermi level at the same method's conduction edge, counts F from ½F₂ at rest, and has Kumagai and Oba's correction for a charge's images. The edges are from a 2×2×2 mesh through Γ. Electrons that spread over more than a quarter of the atoms are the band's, and give no value. Atoms' charges and spins, lengths and harmonic wavenumbers are r²SCAN's, the last with all but the defect's own atoms held. A free energy adds the ideal gases, those atoms' modes and an O₂'s spin states, less the chosen O's three modes for each O of the film that those atoms include or replace, and no other change in the film's vibrations or edges. To see whether the glass itself had relaxed, each of r²SCAN's forms was undone and relaxed, which can miss a gain. A form one hop away wasn't, and may include one. It's the end of a hop that was recorded, and others may end lower. In, Ga and Zn count as bonded to O, F or N within 2.65, 2.35 and 2.5 Å, and to Cl within 0.35 more. Two anions are bonded within 2.1 Å, or 2.3 with Cl. A metal's count of O leaves out an added O₂. Its bond to O is broken or made if it passes that length by 0.15 Å on both sides. Coordinates are in Å from the middle of the defect's anions, or from the O that has most of a lone hole, as are a form's distances to the chosen site and to other forms. The film's change leaves out any atom that is added or taken out, with its bonds.", "film's_making": "The film is modelled by 8 cubic, periodic and stoichiometric cells of 180 atoms, with no surface and no hydrogen of their own. A learned potential cooled each from a melt, at 10 K/ps from 1,900 to 700 K, at no pressure. r²SCAN relaxed the cells to zero pressure, though a cube keeps a shear stress of about 1 GPa, and aged them: it put a vacancy (neutral, and +2) or a proton at each O, or a hydride beside each metal atom, relaxed, undid that and relaxed again, and kept any form that was over 0.04 eV lower with no O–O or metal–metal bond. A wider search can still find lower ones. A sputtered or ALD film isn't made so, and its structure may differ.", "known_errors": "At 30 sites of ten such defects in three compositions, r²SCAN's search was repeated with up to twice the starts and other random shakes. Of their 55 forms, 51 kept their energy within 0.05 eV. The other four differed by 0.3 to 0.5 eV (20 to 35% of r²SCAN's mean gap), two each way, so a search can miss a lower form. In cells four times as large, relaxed again in r²SCAN at the lower cutoff and with no new search, 55 formation energies moved by 0.13 eV, and 39 levels by 0.12 (root mean squares; both about 9% of that gap). Those of charged added O, of two holes and of two trapped electrons moved by up to 0.5. At the same structures, 16 r²SCAN levels differed in VASP by 0.04 eV, and 47 formation energies by 0.08 (root mean squares; 3 and 6% of that gap).", "lab_check": "No energy or level of this defect in an amorphous film was compared with a measurement, so those and their trends with composition are unchecked. In crystals, the enthalpies of making ZnF₂ and GaF₃ from their metals' oxides and F₂, with O₂ given off, were compared with measured ones, at 298 K and with r²SCAN's harmonic modes. HSE06's were 2.5% off (0.05 eV for each F; a root mean square), within our bar of 0.2 eV, r²SCAN's and DD-PBE0's 3%, and HISS's 6%. HSE06's gap of amorphous InGaZnO₄ is 21% under measured ones, and DD-PBE0's and HISS's are 8 to 9% over.", "cell": {"atoms": "In36 Ga36 O108", "side_Å": 13.2, "film's_density_g/cm³": 6.02}, "site": "cell 3, site 149, an O that was chosen at random, apart from its cell's others", "cell's_gap_eV": {"r²SCAN": 1.75, "HSE06": 2.8, "DD-PBE0": 3.75, "HISS": 3.79, "HSE06, relaxed": 2.83}, "calculated_static_permittivity_in_the_correction": 12.9, "charges": [{"charge": "−1", "starting_structures": "45", "it_is": "a fluoride ion", "its_anions": [{"atom": "F", "its_metals_(and_how_many_O_each_has)": "In at 2.16 Å (5 O), In at 2.18 Å (4 O)", "Bader_charge_e": -0.8}], "from_the_chosen_site_Å": 3.66, "film's_change": {"furthest_move": "O by 1.30 Å", "move_over_0.5_Å": "3 O and 1 Ga", "bonds_broken": "2 In–O and 1 Ga–O", "bonds_made": "1 In–O and 2 Ga–O"}, "atoms_within_3.5_Å_xyz": "F 0.00 0.00 0.00; In 1.00 -1.63 -0.99; In 0.51 1.53 1.46; Ga -0.49 -1.19 2.04; O -1.49 0.55 1.91; O 0.82 -2.20 1.06; O 0.31 -0.33 -2.59; In -1.52 0.52 -2.14; O -0.80 2.33 -1.18; O 2.48 1.11 1.03; O 0.81 0.06 2.94; O -0.90 -2.63 -1.29; O -3.11 0.05 -0.90; O -2.07 -2.21 1.30; O 2.88 -0.48 -1.58", "its_own_atoms'_wavenumbers_cm⁻¹": [434, 262, 202], "formation_energy_eV": {"r²SCAN": -3.28, "HSE06": -3.15, "DD-PBE0": -3.58, "HISS": -3.71, "HSE06, relaxed": -3.17}, "of_which_the_images'_correction_in_r²SCAN_eV": 0.08, "to_add_for_a_free_energy_eV": {"against": "1 bar of F₂", "100 °C": 0.33}}], "notes": ["At charge −1, the film doesn't go back once the defect is undone, but in r²SCAN stays 0.22 eV over where it began."], "note_on_the_runs": "A run of rough relaxations has up to four, with the time of all and the steps of the longest.", "run_times": ["rough r²SCAN relaxations of a search, in our DFT code, 13 runs (180 to 181 atoms): 89 to 1,090 s each on 4 vCPUs (AMD EPYC, Intel Xeon).", "relaxations with a learned potential, and not DFT (181 atoms): 8 s on one shared H100.", "r²SCAN relaxation and single point, in our DFT code, 2 runs (180 to 181 atoms): 526 to 632 s each on 8 vCPUs (Intel Xeon).", "single points in HSE06, DD-PBE0, HISS, with the search for lower states, in our DFT code (181 atoms): 50 s on one H100.", "HSE06 relaxation and single point, in our DFT code (181 atoms): 24 s on one H100.", "r²SCAN force constants by finite differences, in our DFT code, 2 runs (180 to 181 atoms): 281 to 578 s each on 8 vCPUs (AMD EPYC, Intel Xeon).", "the molecule F₂ in each method, with its modes, in our DFT code (2 atoms): 213 s on 8 vCPUs (Intel Xeon).", "rough r²SCAN relaxations of a search, in our DFT code (180 atoms): 62 s on 8 vCPUs (AMD EPYC).", "r²SCAN relaxation and single point, in our DFT code (180 atoms): 14 s on one H200.", "single points in HSE06, DD-PBE0, HISS, with the search for lower states, in our DFT code (180 atoms): 44 s on one H200.", "HSE06 relaxation and single point, in our DFT code (180 atoms): 23 s on one H200.", "single points in r²SCAN, HSE06, DD-PBE0, HISS, with the search for lower states, in our DFT code (180 atoms): 140 s on one H200.", "single points in HSE06, with the search for lower states, in our DFT code (180 atoms): 39 s on one H200."]}